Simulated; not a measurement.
{"property": "migration barrier of a dopant or an impurity", "host": "SiC", "host_structure": "3C", "guest": "S", "defect": "interstitial S", "charge": 0, "unpaired_electrons": 0, "choice_of_charge": "A rough first look in r²SCAN tried the charges +2, 0 and −2, and set aside −2, for which it had no lowest form that held its carriers. This one was taken as the lowest of the rest over part of the gap. It needn't be the stable one at a given Fermi level.", "definition": "The highest point of the lowest path that was found on which the guest can travel without end in at least one direction, counted from the defect's lowest form (a form is a relaxed local minimum), at a fixed charge and spin. As for diffusion in equilibrium, the path needn't pass through that form, though a guest that starts there has to get out of it first. The guest may take a host atom's site while that atom stays beside it (within 3.3 Å for the lowest form, unless the path has a lower one, and about 4.7 Å on the way, or 0.3 Å more in the larger cell). It leaves out the energy to form the defect, and any trapping at others.", "method": "Plane-wave PAW DFT in our DFT code, on the host's r²SCAN lattice, with the supercell fixed and all atoms free. Forms were relaxed from many starts and joined by climbing-image elastic bands, in r²SCAN at 420 eV, in 128 sites with one mean-value k-point. The search then went on from its low forms and hops in 250 sites with one mean-value k-point. In all it took 74 relaxations and 67 bands in r²SCAN. r²SCAN's barrier is from single points on the deciding structures, at 520 eV with 2×2×2 k-points. HSE06's adds to each of those the change from r²SCAN to HSE06 in the 128-site cell, where both relaxed the forms and the bands. HSE06 had no search of its own. The barrier has no spin polarisation. Single points at 420 eV, with the searches' k-points, then tested the lowest form and the highest saddle against r²SCAN's triplet and, if that lay under 2.5 eV above, against a start with opposite spins. Warnings about magnetism can come from those. There is no zero-point, thermal, spin–orbit or added dispersion term.", "known_errors": "Against measured barriers of interstitials, r²SCAN missed 13 in covalent semiconductors, mostly silicon, by 0.11 eV on average (at worst 0.75 too low); 5 of H, Li and He in TiO₂, SnO₂ and In₂O₃ by 0.42 eV on average (at worst 1.15 too low); and 10 loosely measured ones, most in nitrides, by 0.43 eV on average (at worst 1.15 too low). HSE06 did about as well. None was of a halogen or in HfO₂, ZrO₂ or Al₂O₃, and a measured barrier can include trapping or be along a harder direction. The search can miss a lower form or path. A second one, with other random starts and twice the effort, moved 3 of 97 barriers by over 0.1 eV. VASP, on the same structures, came within 0.02 eV of 18 r²SCAN barriers of closed-shell defects in hosts with a gap, on average, and 0.11 at worst.", "doubts": ["Some of these results are doubtful; see the notes after them."], "migration_barrier_eV": {"r2SCAN": 1.29, "HSE06": 1.39}, "r2SCAN_barrier_is_for_travel": "in all three dimensions", "directions": {"about": "These are r²SCAN's as relaxed, and those by extent count from form A. Directions and planes are in the conventional cell, and stand for their equivalents, which together may span more dimensions than one path does. All but the lowest had a lighter search, and so are upper bounds.", "r2SCAN_barriers_by_extent_of_travel_eV": {"in all three dimensions": 1.37}}, "path": {"about": "Structures and energies here are r²SCAN's as relaxed, before the final single points, and energies count from form A. A letter stands for all of a form's copies by symmetry, and a hop may be taken either way. Up to five of the lowest forms are listed, with those on the path. Other atoms than those named may lie well off their sites. A hop's end can differ from its form's energy, since with few k-points the copies do, and since nearly alike structures count as one form.", "forms": {"A": {"r2SCAN_energy_eV": 0.0, "is": "S between the sites. Nearest to the guest are 1 C at 1.68 Å and 1 Si at 1.93 Å."}, "B": {"r2SCAN_energy_eV": 1.06, "is": "S 1.0 Å from a site of Si, with a displaced Si atom 2.0 Å from it. Nearest to the guest are 2 C at 1.75 to 1.81 Å and 1 Si at 1.99 Å."}, "C": {"r2SCAN_energy_eV": 1.23, "is": "S on a site of C, with a displaced C atom 2.4 Å from it. Nearest to the guest are 4 Si at 2.09 to 2.17 Å and 1 C at 2.39 Å."}}, "hops": [{"hop": 1, "between": ["A", "A"], "largest_moves": "Si by 1.0 Å and S by 0.9 Å", "r2SCAN_energies_along_it_eV": [0.03, 0.49, 1.37, 0.56, 0.13], "is_the_highest": true}, {"hop": 2, "between": ["A", "A"], "largest_moves": "C by 1.0 Å and S by 1.0 Å", "r2SCAN_energies_along_it_eV": [0.13, 0.79, 1.18, 0.83, 0.0]}, {"hop": 3, "between": ["A", "A"], "largest_moves": "S by 1.2 Å", "r2SCAN_energies_along_it_eV": [0.03, 0.33, 0.8, 0.33, 0.03]}], "a_sequence_of_hops_that_repeats": [1, 2, 3], "at_the_highest_saddle": "Nearest to the guest are 2 C at 1.91 to 1.92 Å and 1 Si at 1.91 Å."}, "r2SCAN_as_relaxed_by_sites_in_the_supercell_eV": {"128": 1.26, "250": 1.37, "128, for the larger cell's form and saddle": 1.05}, "structures": {"about": "The cells are the host's r²SCAN ones. The atoms are those within 4.5 Å of the guest, in Å from it, as r²SCAN relaxed them. The saddle needn't lie beside the lowest form.", "space_group": "F-43m (216)", "conventional_cell_ang": [[4.356, 0.0, 0.0], [0.0, 4.356, 0.0], [0.0, 0.0, 4.356]], "supercell_ang": [[0.0, 10.891, 10.891], [10.891, 0.0, 10.891], [10.891, 10.891, 0.0]], "lowest_form": ["S 0.00 0.00 0.00", "C 0.22 -1.18 -1.18", "Si -1.68 0.67 0.67", "C -0.15 1.58 1.58", "Si 1.13 -2.00 0.26", "Si 1.13 0.26 -2.01", "C 2.15 -0.81 1.39", "C 2.15 1.39 -0.81", "Si 0.99 0.32 2.47", "Si 0.99 2.48 0.31", "C -2.43 -0.77 1.50", "C -2.43 1.50 -0.77", "Si -1.18 -1.98 -1.98", "Si 3.21 0.30 0.29", "C -0.09 -2.94 1.37", "C -0.09 1.37 -2.94", "Si -1.18 -1.84 2.46", "Si -1.18 2.47 -1.84", "C -0.10 -0.77 3.56", "C -0.10 3.56 -0.77", "C -2.27 -2.94 -0.78", "C -2.27 -0.78 -2.95", "C 2.19 -3.06 -0.82", "C 2.19 -0.82 -3.06", "Si -1.23 2.60 2.60", "Si -3.39 -1.86 0.31", "Si -3.39 0.31 -1.86", "Si 3.23 -1.90 -1.90", "Si -1.17 -4.04 0.29", "Si -1.17 0.29 -4.04", "C -0.07 -3.03 -3.04", "Si -3.46 0.33 2.58", "Si -3.46 2.58 0.32", "C 2.09 1.40 3.57", "C 2.09 3.57 1.40", "C 4.29 -0.80 -0.80", "Si 3.21 -1.88 2.49", "Si 3.21 2.49 -1.88"], "highest_saddle": ["S 0.00 0.00 0.00", "C -1.35 1.35 -0.09", "Si 0.01 -0.02 1.91", "C 1.35 -1.36 -0.09", "Si -0.04 2.24 -1.07", "Si -2.24 0.03 -1.06", "Si 2.25 -0.04 -1.07", "Si 0.04 -2.25 -1.06", "C 1.10 1.09 -2.14", "C -1.10 -1.10 -2.14", "C 1.17 1.17 2.49", "C -1.17 -1.18 2.49", "Si 0.00 -0.01 -3.21", "Si 2.16 2.15 1.18", "Si -2.16 -2.17 1.18", "Si -2.24 2.23 1.20", "Si 2.24 -2.24 1.20", "C 1.07 3.24 0.10", "C 3.25 1.06 0.10", "C -3.25 -1.07 0.10", "C -1.06 -3.25 0.10", "C -1.11 3.31 -2.15", "C -3.32 1.10 -2.14", "C 3.32 -1.11 -2.15", "C 1.11 -3.33 -2.14", "Si -0.02 2.25 3.46", "Si 2.25 -0.03 3.46", "Si -2.25 0.01 3.46", "Si 0.02 -2.26 3.46", "C -1.09 3.27 2.30", "C -3.27 1.09 2.30", "C 3.27 -1.10 2.30", "C 1.09 -3.28 2.30", "Si 2.18 2.17 -3.20", "Si -2.18 -2.19 -3.20", "Si -2.19 2.19 -3.20", "Si 2.19 -2.20 -3.20"]}, "notes_on_the_results": {"doubts": ["r²SCAN's barrier changed by +0.32 eV from the smaller supercell to the larger, so it may not be converged in the cell's size."]}, "warnings_in_any_run_including_those_set_aside": {"cutoff_below_recommended": "The cutoff of 420 eV is below the recommended 500 eV.", "lost_moment": "An atom or the cell lost its initial magnetic moment.", "neb_end_point": "The last end point has a residual force of 0.109 eV/Å, so the barrier from this end point is underestimated."}, "run_times": ["a first look at one charge, with several r²SCAN relaxations side by side, in our DFT code (129 atoms): 240 s on 16 vCPUs (AMD EPYC).", "a stretch of the search, which is many r²SCAN relaxations and elastic bands, in our DFT code, 2 runs (129 to 251 atoms): 2,962 to 4,020 s each on 16 vCPUs (AMD EPYC).", "r²SCAN single point, in our DFT code, 2 runs (129 atoms): 21 to 24 s each on 16 vCPUs (AMD EPYC).", "r²SCAN single point, at the higher cutoff and on the finer mesh, in our DFT code, 4 runs (251 atoms): 84 to 106 s each on 16 vCPUs (AMD EPYC).", "relaxations in r²SCAN and then in HSE06, in our DFT code (129 atoms): 89 s on 16 vCPUs (AMD EPYC).", "elastic bands in r²SCAN and then in HSE06, with their ends' relaxations, in our DFT code, 3 runs (129 atoms): 277 to 471 s each on 16 vCPUs (AMD EPYC).", "HSE06 single point, in our DFT code (129 atoms): 51 s on 16 vCPUs (AMD EPYC).", "r²SCAN single points that test a closed shell against spin-polarised states, in our DFT code (251 atoms): 227 s on 16 vCPUs (AMD EPYC).", "r²SCAN and HSE06 single points that test a closed shell against spin-polarised states, in our DFT code, 2 runs (129 atoms): 324 to 414 s each on 16 vCPUs (AMD EPYC)."]}